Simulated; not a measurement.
{"formula": "Ag3SiCl2F6", "space_group": "C2/m", "property": "orbital make-up of the electronic states", "method": {"name": "r²SCAN, with Löwdin's projections of the states", "program": "our DFT code", "known_error": "In our tests on 61 crystals, our DFT code and VASP agreed within 0.05 eV on a centre and 1 point on a share nine times in ten, but another choice of orbitals often changes a share by 10 to 60% of itself, and typically moves a centre by 0.1 eV, or by 0.3 for an early metal's d and 0.7 for a metal's p."}, "notes": ["Our DFT code projects the states on free atoms' orbitals, made orthogonal by Löwdin's method, and our own script averages over energy, so counts and shares are approximate.", "A shell's centre is the mean energy of the middle 80% of its filled states, over all its element's atoms, and its marks are the means around their 10% and 90% points. Its count includes its share of the bonds, so a formally empty shell has one too.", "What a shell has below the lowest energy that is counted, as in the 2s bands of N, O and F, is left out, so its count can be short.", "Energies are from the Fermi level, and states are counted down to −12 eV. A shell may have gaps between its marks, so its centre is a mean and needn't be a level. Weight in a distant band can pull a mark far out, and the centre too.", "Densities of states are of both spins, and are converged to about 5%, except beside narrow peaks and in dips. Those at the Fermi level are averaged over about 0.1 eV, so beside a steep edge they take in its tail.", "The rest of the states lies in shells that aren't named, such as most elements' outer s, or in no orbital, as between the atoms. Most metals' empty p shells aren't projected on, so their neighbours' counts and shares take in part of that weight.", "The remaining notes are on the crystal's structure and ground state.", "Without a U, r²SCAN can turn an insulating oxide or halide with moments into a metal.", "r²SCAN can give a metal moments that are too large, or that the real one lacks, and can choose the wrong order."], "caution": "The crystal's structure or ground state is in some doubt; see the notes after the results.", "structure": {"cell": {"a": 12.579, "b": 6.202, "c": 4.691, "beta": 88.7}, "sites": [["Ag", "2a", 0, 0, 0], ["Ag", "4f", 0.25, 0.25, 0.5], ["Si", "2d", 0, 0.5, 0.5], ["Cl", "4i", 0.1879, 0, 0.1254], ["F", "4i", 0.3917, 0, 0.7165], ["F", "8j", 0.0579, 0.3039, 0.6999]], "relaxed_in": "r²SCAN", "starting_structure": "a calculated one from the Alexandria database"}, "values": {"filled_shells": {"Ag 4d": {"electrons_per_atom": 9.7, "centre_eV": -2.12, "lower_mark_eV": -4.0, "upper_mark_eV": -0.9}, "Si 3p": {"electrons_per_atom": 0.6, "centre_eV": -6.09, "lower_mark_eV": -6.4, "upper_mark_eV": -4.1}, "Cl 3p": {"electrons_per_atom": 5.4, "centre_eV": -2.92, "lower_mark_eV": -5.0, "upper_mark_eV": -0.5}, "F 2p": {"electrons_per_atom": 5.7, "centre_eV": -4.06, "lower_mark_eV": -6.5, "upper_mark_eV": -2.1}}, "states_at_the_fermi_level_per_eV_per_atom": 0.31, "mean_states_per_eV_per_atom_in_ranges_from_the_fermi_level": {"−1.5 to 0 eV": 0.7, "−0.3 to 0 eV": 0.45, "0 to 0.3 eV": 0.26, "0 to 1.5 eV": 0.056}, "shares_at_the_fermi_level_percent": {"Ag 4d": 52, "Cl 3p": 35, "F 2p": 8, "the rest": 5}, "states_at_the_fermi_level_per_eV_per_atom_of_its_element": {"Ag 4d": 0.63, "Si 3p": 0.003, "Cl 3p": 0.65, "F 2p": 0.048}}, "ground_state": {"method": "r²SCAN", "program": "our DFT code", "energy_above_hull_meV_per_atom": 0, "magnetic_order": "ferromagnetic", "kind_of_order_is_decided_in_this_method": false}, "notes_on_the_results": {"notes": ["Within 1.5 eV of the Fermi level the density of states, per eV and atom and averaged over about 0.1 eV, is highest (1.74) at −1.40 eV. Within 1.5 eV of the Fermi level it is lowest (0.000) at the upper end of that range.", "The remaining notes are on the crystal's structure and ground state.", "The magnetic order is undecided, since the lowest states are too close to rank with confidence.", "The ground state's Fermi level lies about 0.5 eV below a gap of about 2.7 eV, with 1 hole between them for every 12 atoms."]}, "run_times": {"this_property": ["Our DFT code, r²SCAN single point with density of states (12 atoms, 392 k-points, 2,016-point k-mesh for the density of states, spin-polarised): 3.9 min on 16 vCPUs (Intel Xeon)."]}}